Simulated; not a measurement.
{"formula": "La3Ni3Ir", "space_group": "Cmcm", "property": "Mössbauer parameters", "of": {"nucleus": "193Ir"}, "method": {"name": "r²SCAN", "program": "dft", "known_error": "These runs use's own PAW data, which differ from the ground state's."}, "notes": ["Spin–orbit coupling is left out, which can move the gradients at and beside Ir. In our tests it moved some heavy elements' by next to nothing, and Bi's in Bi₂Se₃ by over half."], "structure": {"cell": {"a": 4.438, "b": 9.494, "c": 13.727}, "sites": [["La", "4c", 0, 0.0372, 0.25], ["La", "8f", 0, 0.261, 0.5982], ["Ni", "4c", 0, 0.3412, 0.25], ["Ni", "8f", 0, 0.45, 0.0856], ["Ir", "4a", 0, 0, 0]], "relaxed_in": "r²SCAN", "starting_structure": "a calculated one from the Alexandria database"}, "values": {"sites": {"Ir": {"isomer_shift_mm_per_s": 1.71, "quadrupole_splitting_mm_per_s": 5.5, "Vzz_1e21_V_per_m2": 32.5, "asymmetry": 0.79, "Vzz_axis": "towards a neighbouring La"}}}, "ground_state": {"method": "r²SCAN", "program": "dft", "energy_above_hull_meV_per_atom": 55, "magnetic_order": "none"}, "notes_on_the_results": {"notes": ["The parameters are for atoms at rest. Velocities are for the γ ray of 73 keV. The splitting has the sign of eQVzz, for the ground level's tabulated quadrupole moment Q of +751 mb (Stone, IAEA, INDC(NDS)-0833, 2021).", "By Löwdin's projections in the DFT code, Ir's d orbitals hold 8.10 electrons, and dxy + dx²−y² − (dxz + dyz)/2 − dz² is −0.07, with z along the axis of Vzz. These counts move charge from anions to cations, so they compare only between sites with like neighbours, and to about 0.03 electron. A positive imbalance makes Vzz more positive, but uneven p orbitals, which aren't counted, often outweigh it.", "The isomer shift is against Ir metal, from the density at the nucleus by a straight line that is fitted to the measured shifts of 7 sites. So few sites make the known error itself unsure, and five of them are complex ions, which we calculated in salts of our own choice."]}, "run_times": {"this_property": ["r²SCAN single point with electric field gradients (14 atoms, 768 k-points): 3.6 min on 4 vCPUs (Intel Xeon).", "r²SCAN single point with electric field gradients on a coarser k-mesh as a check (14 atoms, 324 k-points): 1.8 min on 4 vCPUs (Intel Xeon).", "r²SCAN single point (14 atoms, 324 k-points): 34 s on 16 vCPUs (Intel Xeon).", "Together these used 31 vCPU-minutes."]}}